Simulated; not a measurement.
{"formula": "Li2IrO3", "space_group": "C2/m", "property": "the elastic constants, and the bulk, shear and Young's moduli", "method": {"name": "small strains, starting from the crystal as relaxed in revPBE", "program": "our DFT code", "run_in": "revPBE", "as_run": ["Our DFT code strained the relaxed crystal, in revPBE."], "by_quantity": ["bulk modulus: revPBE, Hill's mean"], "in_general": "The cell is strained slightly along each independent direction, its atoms are relaxed, and the elastic constants are read from the stresses, in the ground state's own method and magnetic order. The moduli are Hill's means for a dense polycrystal at 0 K. They say how a perfect crystal gives at first, and nothing of when it yields or breaks. Our DFT code, VASP or ABINIT gives the forces and stresses, and our own scripts fit the constants to them. Outside our DFT code they also relax the atoms, and they correct VASP's stress for its cutoff."}, "notes": ["Our DFT code strained the relaxed crystal, in revPBE."], "values": {"bulk_modulus_in_GPa": 111, "shear_modulus_in_GPa": 53, "Young's_modulus_in_GPa": 137}, "structure": {"cell": {"a": 5.383, "b": 8.557, "c": 5.292, "beta": 110.77}, "sites": [["Li", "2a", 0, 0, 0], ["Li", "2d", 0, 0.5, 0.5], ["Li", "4g", 0, 0.3372, 0], ["Ir", "4h", 0, 0.1554, 0.5], ["O", "4i", 0.2555, 0, 0.7604], ["O", "8j", 0.2561, 0.1752, 0.283]], "relaxed_in": "revPBE", "starting_structure": "a calculated one from the Open Quantum Materials Database"}, "notes_on_the_results": {"notes": ["Elastic constants in GPa (atoms relaxed under strains of about 1%, x along a and y in the plane of a and b): C₁₁ = 214, C₁₂ = 79.0, C₁₃ = 66.6, C₂₂ = 265, C₂₃ = 44.9, C₃₃ = 174, C₄₄ = 42.2, C₅₅ = 33.0, C₆₆ = 61.7, C₁₅ = 26.4, C₂₅ = −10.1, C₃₅ = 12.6, C₄₆ = −2.2.", "A polycrystal, by Hill's mean: bulk modulus 111 GPa, shear modulus 52.9 GPa, Young's modulus 137 GPa, Poisson's ratio 0.29."]}, "run_times": {"this_calculation": ["Our DFT code, revPBE relaxation in a fixed cell for the elastic constants, 8 runs (12 atoms, 2,548 k-points): from 46 s (7 steps) to 4.8 min (8 steps) on 16 vCPUs, summing to 19 min."]}}